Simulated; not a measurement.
{"series": "Permittivity and gap: Ruddlesden–Popper Ba₄Ti₃O₁₀, as a (001) film under biaxial strain", "what_changes": "the strain", "about": "These values are gathered from the members' own records, and the series may have further members that aren't given here. A pair of members is compared in the methods that have both. The methods disagree on it if two put it in opposite orders, each by more than any stated margin, and it's otherwise too close to tell if one is within that margin. Signs are counted likewise. A percentage is null where the mean size is within the margin. Agreement between methods doesn't show that they're right.", "quantities": [{"quantity": "1000 over the static permittivity normal to the film", "methods_and_checks": ["DFT in VASP at 0 K, in small ordered cells, from structures that the learned potential PET-MAD proposed. Each functional has its own relaxations. A ferroelectric cell's permittivity is that of one frozen domain. So a dopant or strain that makes it more polar can lower it here, and yet raise it at room temperature, by bringing the Curie point nearer. No such permittivity has a check against measurements. Of the checks against measurements that bear on such cells, r²SCAN+rVV10 passed 2 and missed 3, as the members' records say."], "members": [{"member": "−2%", "note": "By formal charges, its ions' shifts give a polarisation in µC/cm² of 3.7 in r²SCAN+rVV10, 2 in PBEsol and 0 in the LDA. Its own record lists a doubt.", "r²SCAN+rVV10": 16.6, "PBEsol": 16.5, "LDA": 18.7}, {"member": "0%", "note": "By formal charges, its ions' shifts give a polarisation in µC/cm² of 15.7 in r²SCAN+rVV10, 15 in PBEsol and 9.5 in the LDA. Its own record lists a doubt.", "r²SCAN+rVV10": 26.3, "PBEsol": 25.6, "LDA": 27.0}, {"member": "+2%", "note": "By formal charges, its ions' shifts give a polarisation in µC/cm² of 23.6 in r²SCAN+rVV10, 23.6 in PBEsol and 20.2 in the LDA. Its own record lists a doubt.", "r²SCAN+rVV10": 34.8, "PBEsol": 33.4, "LDA": 35.0}], "agreement": {"margin": 0.5, "all methods": {"on_each_member's_sign": {"agree": 3, "disagree": 0}, "on_each_pair's_order": {"agree": 3, "disagree": 0}}, "PBEsol against r²SCAN+rVV10": {"on_each_member's_sign": {"agree": 3, "disagree": 0}, "on_each_pair's_order": {"agree": 3, "disagree": 0}, "mean_difference": -0.733, "mean_absolute_difference_as_percent_of_the_mean_size": 2.8, "mean_absolute_difference_in_changes_between_members_as_percent_of_their_mean_size": 7.1}, "LDA against r²SCAN+rVV10": {"on_each_member's_sign": {"agree": 3, "disagree": 0}, "on_each_pair's_order": {"agree": 3, "disagree": 0}, "mean_difference": 1.0, "mean_absolute_difference_as_percent_of_the_mean_size": 3.9, "mean_absolute_difference_in_changes_between_members_as_percent_of_their_mean_size": 10.4}}}, {"quantity": "1000 over the mean static permittivity", "methods_and_checks": ["DFT in VASP at 0 K, in small ordered cells, from structures that the learned potential PET-MAD proposed. Each functional has its own relaxations. A ferroelectric cell's permittivity is that of one frozen domain. So a dopant or strain that makes it more polar can lower it here, and yet raise it at room temperature, by bringing the Curie point nearer. No such permittivity has a check against measurements. Of the checks against measurements that bear on such cells, r²SCAN+rVV10 passed 2 and missed 3, as the members' records say."], "members": [{"member": "−2%", "note": "By formal charges, its ions' shifts give a polarisation in µC/cm² of 3.7 in r²SCAN+rVV10, 2 in PBEsol and 0 in the LDA. Its own record lists a doubt.", "r²SCAN+rVV10": 4.3, "PBEsol": 3.2, "LDA": 9.7}, {"member": "0%", "note": "By formal charges, its ions' shifts give a polarisation in µC/cm² of 15.7 in r²SCAN+rVV10, 15 in PBEsol and 9.5 in the LDA. Its own record lists a doubt.", "r²SCAN+rVV10": 21.9, "PBEsol": 18.9, "LDA": 10.1}, {"member": "+2%", "note": "By formal charges, its ions' shifts give a polarisation in µC/cm² of 23.6 in r²SCAN+rVV10, 23.6 in PBEsol and 20.2 in the LDA. Its own record lists a doubt.", "r²SCAN+rVV10": 34.5, "PBEsol": 31.4, "LDA": 27.6}], "agreement": {"margin": 0.4, "all methods": {"on_each_member's_sign": {"agree": 3, "disagree": 0}, "on_each_pair's_order": {"agree": 2, "disagree": 0, "too_close_to_tell": 1}}, "PBEsol against r²SCAN+rVV10": {"on_each_member's_sign": {"agree": 3, "disagree": 0}, "on_each_pair's_order": {"agree": 3, "disagree": 0}, "mean_difference": -2.4, "mean_absolute_difference_as_percent_of_the_mean_size": 11.9, "mean_absolute_difference_in_changes_between_members_as_percent_of_their_mean_size": 6.6}, "LDA against r²SCAN+rVV10": {"on_each_member's_sign": {"agree": 3, "disagree": 0}, "on_each_pair's_order": {"agree": 2, "disagree": 0, "too_close_to_tell": 1}, "mean_difference": -4.43, "mean_absolute_difference_as_percent_of_the_mean_size": 39.7, "mean_absolute_difference_in_changes_between_members_as_percent_of_their_mean_size": 57.0}}}, {"quantity": "the permittivity between fields of ±1 MV/cm normal to the film", "methods_and_checks": ["DFT in VASP at 0 K, in small ordered cells, from structures that the learned potential PET-MAD proposed. Each functional has its own relaxations. Of the checks against measurements that bear on such cells, r²SCAN+rVV10 passed none and missed 1, as the members' records say."], "members": [{"member": "−2%", "note": "Its own record lists a doubt.", "r²SCAN+rVV10": 59.2, "PBEsol": 60.5, "LDA": 53.1}, {"member": "0%", "note": "Its own record lists a doubt.", "r²SCAN+rVV10": 37.9, "PBEsol": 39.0, "LDA": 37.0}, {"member": "+2%", "note": "Its own record lists a doubt.", "r²SCAN+rVV10": 28.7, "PBEsol": 29.9, "LDA": 28.5}], "agreement": {"margin": 1.6, "all methods": {"on_each_member's_sign": {"agree": 3, "disagree": 0}, "on_each_pair's_order": {"agree": 3, "disagree": 0}}, "PBEsol against r²SCAN+rVV10": {"on_each_member's_sign": {"agree": 3, "disagree": 0}, "on_each_pair's_order": {"agree": 3, "disagree": 0}, "mean_difference": 1.2, "mean_absolute_difference_as_percent_of_the_mean_size": 2.9, "mean_absolute_difference_in_changes_between_members_as_percent_of_their_mean_size": 0.7}, "LDA against r²SCAN+rVV10": {"on_each_member's_sign": {"agree": 3, "disagree": 0}, "on_each_pair's_order": {"agree": 3, "disagree": 0}, "mean_difference": -2.4, "mean_absolute_difference_as_percent_of_the_mean_size": 5.7, "mean_absolute_difference_in_changes_between_members_as_percent_of_their_mean_size": 19.3}}}, {"quantity": "the gap, in eV", "methods_and_checks": ["DFT in VASP at 0 K, in small ordered cells, from structures that the learned potential PET-MAD proposed. Each functional has its own relaxations, but for the hybrids and any G₀W₀, which are on the r²SCAN+rVV10 structures. Of the checks against measurements that bear on such cells, HSE06 passed 1 and missed none, as the members' records say."], "members": [{"member": "−2%", "note": "Its own record lists a doubt.", "r²SCAN+rVV10": 2.22, "PBEsol": 1.8, "LDA": 1.8, "HSE06": 3.33, "dielectric-dependent hybrid": 3.33}, {"member": "0%", "note": "Its own record lists a doubt.", "r²SCAN+rVV10": 2.61, "PBEsol": 2.18, "LDA": 1.98, "HSE06": 3.75, "dielectric-dependent hybrid": 3.83}, {"member": "+2%", "note": "Its own record lists a doubt.", "r²SCAN+rVV10": 2.87, "PBEsol": 2.45, "LDA": 2.29, "HSE06": 4.02, "dielectric-dependent hybrid": 4.19}], "agreement": {"margin": 0.02, "all methods": {"on_each_member's_sign": {"agree": 3, "disagree": 0}, "on_each_pair's_order": {"agree": 3, "disagree": 0}}, "PBEsol against r²SCAN+rVV10": {"on_each_member's_sign": {"agree": 3, "disagree": 0}, "on_each_pair's_order": {"agree": 3, "disagree": 0}, "mean_difference": -0.423, "mean_absolute_difference_as_percent_of_the_mean_size": 16.5, "mean_absolute_difference_in_changes_between_members_as_percent_of_their_mean_size": 1.5}, "LDA against r²SCAN+rVV10": {"on_each_member's_sign": {"agree": 3, "disagree": 0}, "on_each_pair's_order": {"agree": 3, "disagree": 0}, "mean_difference": -0.543, "mean_absolute_difference_as_percent_of_the_mean_size": 21.2, "mean_absolute_difference_in_changes_between_members_as_percent_of_their_mean_size": 32.3}, "HSE06 against r²SCAN+rVV10": {"on_each_member's_sign": {"agree": 3, "disagree": 0}, "on_each_pair's_order": {"agree": 3, "disagree": 0}, "mean_difference": 1.13, "mean_absolute_difference_as_percent_of_the_mean_size": 44.2, "mean_absolute_difference_in_changes_between_members_as_percent_of_their_mean_size": 6.2}, "dielectric-dependent hybrid against r²SCAN+rVV10": {"on_each_member's_sign": {"agree": 3, "disagree": 0}, "on_each_pair's_order": {"agree": 3, "disagree": 0}, "mean_difference": 1.22, "mean_absolute_difference_as_percent_of_the_mean_size": 47.4, "mean_absolute_difference_in_changes_between_members_as_percent_of_their_mean_size": 32.3}}}]}